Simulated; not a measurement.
{"formula": "CoP2O6", "space_group": "C2/c", "property": "magnetic ground state among collinear orders", "method": {"name": "r²SCAN+U (U = 2.3 eV on Co)", "program": "dft", "known_error": "On oxides and halides with a U in our tests, it told rightly whether a magnet has a net moment or is an antiferromagnet in 158 of 184, missed measured ordered moments by 0.3 μB on average, and gave an order to 10 of 11 that really have none. Its competing phases and elements may have used any of our builds. Put on one zero, their energies agreed within 0.13 meV per atom in nine of ten, but about one magnetic run in fifty ended in another state."}, "notes": ["The moments are spins alone, and a site's is that within a sphere whose radius is about 0.4 of its atom's shortest bond.", "A label such as O2 counts that element's sites, in the structure's order.", "A crystal with this formula and space group has been made, but this one began from another, predicted structure, and needn't have the same arrangement of atoms.", "In our tests on oxides, the gap in r²SCAN with a U missed measured ones by 0.5 eV on average, and was about as often too wide as too narrow."], "caution": "Some of these results are doubtful; see the notes after them.", "structure": {"cell": {"a": 9.793, "b": 8.872, "c": 4.994, "beta": 108.43}, "sites": [["Co", "4e", 0, 0.1127, 0.25], ["P", "8f", 0.2118, 0.4106, 0.2398], ["O", "8f", 0.15, 0.2571, 0.1921], ["O", "8f", 0.127, 0.0713, 0.6597], ["O", "8f", 0.1467, 0.4946, 0.4565]], "relaxed_in": "r²SCAN+U (U = 2.3 eV on Co)", "starting_structure": "a calculated one from the Alexandria database"}, "values": {"magnetic_order": "antiferromagnetic", "kind_of_order_is_decided_in_this_method": true, "net_moment_μB_per_formula_unit": 0.0, "site_moments_μB": {"Co": [2.63, -2.63], "O2": [0.04, -0.04]}, "list_of_orders": [{"order": "the ground state's order (spins opposed in none of the Co–Co pairs at 3.20 Å and all at 5.33 Å)", "energy_meV_per_magnetic_atom": -3.0}, {"order": "spins opposed in none of the Co–Co pairs at 3.20 Å and half at 5.33 Å", "energy_meV_per_magnetic_atom": -1.5}, {"order": "spins opposed in half of the Co–Co pairs at 3.20 Å and half at 5.33 Å", "energy_meV_per_magnetic_atom": -1.0}, {"order": "spins opposed in half of the Co–Co pairs at 3.20 Å and all at 5.33 Å", "energy_meV_per_magnetic_atom": -0.7}, {"order": "parallel spins", "energy_meV_per_magnetic_atom": 0}, {"order": "spins opposed in all of the Co–Co pairs at 3.20 Å and none at 5.33 Å", "energy_meV_per_magnetic_atom": 0.9}]}, "ground_state": {"method": "r²SCAN+U", "program": "dft", "energy_above_hull_meV_per_atom": 0}, "notes_on_the_results": {"notes": ["By their coarse meshes of k-points, the list's energies can be several meV off.", "The crystal's relaxation moved far from the starting structure.", "Spins are parallel out to 4.99 Å, and opposed in all of the Co–Co pairs at 5.33 Å and in all at 6.61 Å. The spins form alternating (100) layers, 4.6 Å apart.", "This is the lowest state found from 16 collinear starts. The list's distances and energies, per Co, are from rougher runs with fewer k-points, on the structure relaxed from parallel spins. With the full k-points, and relaxed only where that promised a gain, this state lies 3.0 meV per Co below parallel spins. Relaxing this order promised next to no gain, so its structure is the one to which the parallel start relaxed. The list leaves out further states, from +0.5 up.", "The electrons with a U may settle in several states, and this is the lowest that a search found in this cell."]}}